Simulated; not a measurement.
{"formula": "Hf2Ti2Nb3", "space_group": "R-3m", "property": "Bader charges", "method": {"name": "r²SCAN, with Bader's analysis of the density", "program": "our DFT code", "known_error": "In our tests on over 100 crystals, our DFT code's and VASP's mean charges of an element differed by 0.01 e in the median, and by about 0.3 e at most, in perchlorates, where our DFT code's match a calculation with all the electrons."}, "notes": ["Sites are numbered by element in the order of the structure's list, and are given only where an element's atoms differ by 0.05 e or more.", "A Bader charge is not an oxidation state: in a salt it's usually smaller, and in an alloy it also counts how the atoms share the space.", "Our own script averages the atoms' charges, and gives any maximum of the density on a bond between two like atoms of a non-metal or metalloid to those atoms.", "Electrons between the atoms, as in an electride, count as an atom's unless the density has a maximum there.", "The values leave out spin–orbit coupling.", "The remaining notes are on the crystal's structure and ground state.", "r²SCAN can give a metal moments that are too large, or that the real one lacks, and can choose the wrong order."], "structure": {"cell": {"a": 4.704, "c": 20.927}, "sites": [["Hf", "6c", 0, 0, 0.428], ["Ti", "6c", 0, 0, 0.2901], ["Nb", "3a", 0, 0, 0], ["Nb", "6c", 0, 0, 0.1486]], "relaxed_in": "r²SCAN", "starting_structure": "a calculated one from the Alexandria database"}, "values": {"mean_charges_e": {"Hf": 0.46, "Ti": 0.61, "Nb": -0.71}, "charges_of_unlike_sites_e": {"Nb1": -0.9, "Nb2": -0.62}, "mean_basin_volumes_Å3": {"Hf": 18.8, "Ti": 13.9, "Nb": 22.8}}, "ground_state": {"method": "r²SCAN", "program": "our DFT code", "energy_above_hull_meV_per_atom": 83, "magnetic_order": "antiferromagnetic"}, "run_times": {"this_property": ["Our DFT code, r²SCAN single point with Bader charges (14 atoms, 432 k-points, spin-polarised): 46 s on 16 vCPUs (AMD EPYC)."]}}